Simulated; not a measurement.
{"formula": "TiPd3", "space_group": "P6_3/mmc", "property": "dilute substitutional solute", "of": {"solute": "Mo"}, "method": {"name": "r²SCAN supercell, relaxed in a fixed cell and corrected for its strain", "program": "dft", "known_error": "In pure non-magnetic metals, plain r²SCAN missed 22 measured heats of solution by 0.13 eV on average and up to 0.5, 32 changes of volume by 0.6 Å³ and up to 3.8, with transition metals' the worst, and 18 bindings with a vacancy by 0.07 eV and up to 0.2, and all three heats at saturation were 0.3 to 0.7 eV too high; no compound was checked."}, "notes": ["One atom of Mo took the place of one of Ti or Pd in a supercell of 48 atoms that repeats every 9.5 Å, and the atoms were relaxed in the fixed cell. Each of four unlike sites was calculated.", "An element's sites are numbered in the order in which the structure lists them."], "values": {"replaces": "Ti", "site": ["Ti", "2a", 0, 0, 0], "heat_of_solution_from_its_element_eV": 0.76, "chemical_potential_of_the_replaced_atom_for_that_heat_from_its_element_eV": -2.16, "heat_of_solution_at_saturation_eV": 0.76, "change_of_volume_Å3_per_solute_atom": 1.3, "solute_moment_μB": 1.2}, "structure": {"cell": {"a": 5.506, "c": 8.993}, "sites": [["Ti", "2a", 0, 0, 0], ["Ti", "2c", "1/3", "2/3", 0.25], ["Pd", "6g", 0.5, 0, 0], ["Pd", "6h", 0.8336, 0.6672, 0.25]], "relaxed_in": "r²SCAN", "starting_structure": "a calculated one from the Materials Project"}, "ground_state": {"method": "r²SCAN", "program": "dft", "energy_above_hull_meV_per_atom": 0, "magnetic_order": "none"}, "notes_on_the_results": {"notes": ["Its heat of solution on Ti1 is 0.76 eV, counted from bcc Mo (space group Im-3m). That is for the growth of the host that favours the solute most, with a chemical potential, counted from the element at 0 K, of −2.16 eV for Ti, in equilibrium with solid TiPd₅ (structure by analogy). The heat would be 0.96 eV on Ti2, 1.22 eV on Pd2 and 1.24 eV on Pd1, in the growth that favours each. So those differences needn't be site preferences. The Mo prefers the site of Ti1 to that of Pd2 by 1.00 eV where the host is grown poorest in Ti, and the site of Pd2 to that of Ti1 by 1.16 eV where it is poorest in Pd. None of the compounds of Mo that were calculated would form first in that growth, so the heat at saturation is the same. The higher the heat at saturation, the less dissolves.", "With the Mo on Ti1, relaxing moves the nearest atoms: 12 Pd by 0.01 Å outwards. The Mo stays on the site, and as nearest neighbours has 12 Pd at 2.76 Å. By the cell's stress and the host's bulk modulus, each atom of Mo would swell the crystal by 1.3 Å³, or 9% of a mean atom's volume. The Mo has a moment of 1.20 μB. A real solute's may fluctuate or be screened, which this calculation can't show, and its size and heat depend on it. The cell has a net moment of 2.12 μB, along the solute's. The host's largest moments, up to 0.20 μB, are on 2 Ti at 5.5 Å from the solute's site.", "On Ti2 the Mo would change the volume by +1.7 Å³, has a moment of 1.49 μB, and has 12 Pd at 2.76 Å. On Pd2 it would change the volume by +2.4 Å³, has a moment of 0.67 μB, and has 4 Ti at 2.67 to 2.79 Å and 8 Pd at 2.75 to 2.78 Å. On Pd1 it would change the volume by +2.0 Å³, has next to no moment, and has 4 Ti at 2.69 Å and 8 Pd at 2.77 Å.", "No site between the atoms was calculated. Each cell was relaxed again after the Mo had been pushed 0.3 Å off its place, so that no symmetry could hold it. That gained no more than 0.02 eV. A lower form may still have been missed. Zero-point motion and the entropy of vibrations are left out."]}, "run_times": {"this_property": ["Choice of a supercell: 2 s on 16 vCPUs (AMD EPYC).", "r²SCAN single point (16 atoms, 648 k-points): 96 s on 4 vCPUs (Intel Xeon Platinum 8175M).", "r²SCAN single point, 10 runs: from 15 s (16 atoms, 648 k-points) to 7.0 min (48 atoms, 6×6×6 k-mesh, spin-polarised) on 16 vCPUs, summing to 21 min.", "r²SCAN relaxation in a fixed cell, 15 runs (48 atoms, 25 k-points): from 15 s (4 steps) to 3.6 min (spin-polarised, 5 steps) on 16 vCPUs (AMD EPYC), summing to 18 min.", "Together these used 11 vCPU-hours.", "Its runs, timed or not, include those on the perfect crystal, but not any shared ones behind its elements' energies and its competing phases."]}}